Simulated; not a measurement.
{"material": "HfO2 with Y on 6.25% of the cation sites and compensating vacancies on 1.56% of the O sites, as a (111) film at -3% biaxial strain", "wanted": "its permittivity, stiffness and piezoelectric constants", "series": ["Fluorite oxides with 2 Y on cation sites and 1 anion vacancy, in a cell of 32 formula units, as a (111) film at -3% strain: the host changes", "HfO2 with 2 X on cation sites and 1 anion vacancy, in a cell of 32 formula units, as a (111) film at -3% strain: the element X changes", "HfO2 with 2 Y on cation sites and 1 anion vacancy, in a cell of 32 formula units, as a (111) film: the strain changes"], "method": "Plane-wave PAW DFT in our DFT code, at 0 K, in a neutral periodic cell of 32 formula units, Hf30Y2O63, with a smooth cutoff centred at 570 eV (510 in HSE06). Structures were searched with the learned potential PET-MAD, and relaxed on the forces of r²SCAN+rVV10. The cations are in one fixed quasi-random arrangement. Vacancies and guest anions are on the lowest sites that a search of each stress-free phase found. The search for the tetragonal phase leans against forms in which Hf and Zr lose their eighth bond, so such a form can lie lower. The film is a bulk cell with no surfaces, whose plane is held at this strain from the same composition's stress-free polar phase (positive is tensile). It can stretch and shear out of that plane. The other phases are clamped to that plane, each in the lowest of the orientations that fit it best. One that wasn't found may last in an orientation that fits less well. Values in r²SCAN, PBEsol and LDA are each relaxed again in that functional, on its own lattice. Gaps are between the last filled and the first empty level on four k-points that include Γ, after a search for lower electronic states, and HSE06's are on the r²SCAN+rVV10 structures. Optical permittivities and Born charges are by perturbation theory, on k-points that our DFT code refines. The ions' harmonic response, the stiffness and the Berry phases are by finite differences on the k-point (¼, ¼, ¼).", "definitions": "Permittivities are relative and at fixed strain, stiffnesses are at fixed field, and piezoelectric constants are the proper ones. All are those of one domain, with no part from moving walls, hopping defects or a change of phase. Axes 1, 2 and 3 are x, y and z, which lie along or near each cell's a, b and c. In the polar phase a is the long axis, and c points along the polarisation as counted from the fluorite structure. The tetragonal phase has a cell like the fluorite's, and its fourfold axis is that of its largest shift, which is usually a. d33f is along the normal of the film, with the plane across it clamped. A mean is a third of the trace. Stiffnesses are the slopes of the stress in the strained state, and C13 is that of σ3. The effective polar frequency is that at which one vibration with all the Born charges' strength would give the ions' part of the permittivity. The shifts are means along axis 3, for a field or a strain along it, and linearity is tested only there. Coordinations are Hoppe's effective ones.", "known_errors": ["Mean errors of r²SCAN+rVV10 against measurements at room temperature, with marks that were set beforehand: monoclinic and polar fluorites' static permittivity, 17% on 4 values (mark 25%); bulk yttria-stabilised zirconia's static permittivity, 21% on 4 values (mark 20%) and 44% on 1 change with doping, which misses; doped tetragonal and cubic films' static permittivity, 41% on 6 values (mark 25%), which misses; yttria-stabilised zirconia's optical permittivity, 9% on 1 value (mark 10%).", "For HfO2 and its alloys alone, the sizes were off by these amounts: static permittivity −31 to +145% (8 values).", "For ZrO2 and its alloys alone, the sizes were off by these amounts: static permittivity −11 to +27% (6 values); optical permittivity +9% (1 value).", "Laboratories differ by up to about half on these permittivities. Stiffnesses, piezoelectric constants, strained films and uncompensated vacancies weren't checked against measurements.", "Against denser k-meshes, in one or two doped cells, the semilocal permittivities, stiffnesses and e33 moved by 0.2% at most, and the shears' e by under 2%, but the one k-point splits tetragonal HfO2's two equal principal values by up to 6%.", "In 16 polar cells VASP, along our DFT code's patterns of shifts, differed on average by 2.9% in the ions' part of ε33, 3.7% in e33 and 0.6% in C33.", "In 3 doped hafnias, the standard deviation between two or three quasi-random arrangements was 0 to 2% in the monoclinic phase's mean static permittivity, 1 to 5% in the polar one's, 18 to 39% in the tetragonal one's and 7 to 43% in e33.", "In 5 doped zirconias, the standard deviation between two or three quasi-random arrangements was 0 to 1% in the monoclinic phase's mean static permittivity, 1 to 10% in the polar one's, 2 to 7% in the tetragonal one's and 3 to 32% in e33."], "doubts": ["Some of these results are doubtful; see the notes after them."], "phases": {"polar orthorhombic (Pca2₁)": {"mean_static_permittivity": {"r²SCAN+rVV10": 20.2, "r²SCAN": 20.8, "PBEsol": 21.6, "LDA": 20.8}, "static_permittivity_normal_to_the_film": {"r²SCAN+rVV10": 21.6, "r²SCAN": 22.4, "PBEsol": 23.0, "LDA": 21.7}, "static_permittivity_11_22_33": {"r²SCAN+rVV10": [17.6, 20.9, 22.2], "r²SCAN": [18.1, 21.6, 22.7], "PBEsol": [18.8, 22.6, 23.3], "LDA": [18.0, 21.7, 22.6]}, "mean_optical_permittivity": {"r²SCAN+rVV10": 4.69, "r²SCAN": 4.66, "PBEsol": 5.09, "LDA": 5.11}, "e33_C_per_m2": {"r²SCAN+rVV10": -1.99, "r²SCAN": -1.7, "PBEsol": -1.89, "LDA": -2.21}, "e31_C_per_m2": {"r²SCAN+rVV10": -0.78, "r²SCAN": -0.91, "PBEsol": -0.73, "LDA": -0.53}, "e32_C_per_m2": {"r²SCAN+rVV10": -1.61, "r²SCAN": -1.54, "PBEsol": -1.55, "LDA": -1.61}, "e15_C_per_m2": {"r²SCAN+rVV10": -0.04, "r²SCAN": -0.08, "PBEsol": -0.03, "LDA": 0.04}, "e24_C_per_m2": {"r²SCAN+rVV10": 0.76, "r²SCAN": 0.78, "PBEsol": 0.82, "LDA": 0.86}, "d33f_pm_per_V": {"r²SCAN+rVV10": -3.76, "r²SCAN": -4.15, "PBEsol": -3.78, "LDA": -3.3}, "C11_C22_C33_GPa": {"r²SCAN+rVV10": [445, 419, 404], "r²SCAN": [428, 420, 414], "PBEsol": [422, 401, 390], "LDA": [454, 420, 396]}, "C23_C13_C12_GPa": {"r²SCAN+rVV10": [146, 157, 195], "r²SCAN": [147, 149, 185], "PBEsol": [143, 153, 188], "LDA": [151, 172, 209]}, "C44_C55_C66_GPa": {"r²SCAN+rVV10": [93, 93, 134], "r²SCAN": [90, 87, 129], "PBEsol": [85, 85, 126], "LDA": [89, 92, 135]}, "gap_eV": {"r²SCAN+rVV10": 3.74, "r²SCAN": 3.85, "PBEsol": 3.34, "LDA": 3.27, "HSE06": 4.85}, "lattice_constants_A": {"r²SCAN+rVV10": [5.172, 4.984, 5.038], "r²SCAN": [5.187, 4.997, 5.056], "PBEsol": [5.169, 4.984, 5.039], "LDA": [5.123, 4.944, 4.994]}, "what_explains_them_in_r²SCAN+rVV10": {"angles_deg": [87.5, 87.8, 87.9], "volume_per_cation_site_A3": 32.39, "density_g_per_cm3": 10.478, "by_element": {"Y": {"coordination": 6.4, "bond_A": 2.231, "bader_charge_e": 2.23, "mean_born_charge_e": 3.98, "shift_against_O_pm_per_MV_per_cm": 0.91, "shift_against_O_pm_per_percent_of_strain": -2.1}, "Hf": {"coordination": 6.7, "bond_A": 2.107, "bader_charge_e": 2.72, "mean_born_charge_e": 5.17, "shift_against_O_pm_per_MV_per_cm": 0.72, "shift_against_O_pm_per_percent_of_strain": -1.3}, "O": {"coordination": 3.4, "bond_A": 2.111, "bader_charge_e": -1.36, "mean_born_charge_e": -2.59}}, "mean_stress_in_the_plane_GPa": -13.1, "anions'_mean_polar_shift_A": 0.282, "vacancies'_and_guest_anions'_sites": [{"what": "anion vacancy", "bonded_sites": ["Hf", "Hf", "Y"], "nearest_dopant_A": 2.0}], "effective_polar_frequency_per_cm": 318, "ions'_part_of_the_permittivity_33": {"linear": 17.6, "between fields of ±1 MV/cm": 17.6}, "with_the_ions_clamped": {"e33_C_per_m2": 0.59, "C33_GPa": 483}, "ions'_part_of_e33_C_per_m2": {"linear": -2.58, "between strains of ±0.5%": -2.58}}}, "tetragonal (P4₂/nmc)": {"orientation": "It has its fourfold axis at about 55° to the film's normal.", "mean_static_permittivity": {"r²SCAN+rVV10": 23.1, "r²SCAN": 21.5, "PBEsol": 21.6, "LDA": 23.6}, "static_permittivity_normal_to_the_film": {"r²SCAN+rVV10": 24.1, "r²SCAN": 20.2, "PBEsol": 20.0, "LDA": 25.1}, "static_permittivity's_principal_values": {"r²SCAN+rVV10": [16.2, 25.3, 27.9], "r²SCAN": [16.3, 22.6, 25.8], "PBEsol": [16.9, 22.1, 25.7], "LDA": [16.7, 24.9, 29.1]}, "mean_optical_permittivity": {"r²SCAN+rVV10": 4.55, "r²SCAN": 4.52, "PBEsol": 4.91, "LDA": 4.96}, "gap_eV": {"r²SCAN+rVV10": 4.33, "r²SCAN": 4.27, "PBEsol": 3.74, "LDA": 3.86, "HSE06": 5.44}, "lattice_constants_A": {"r²SCAN+rVV10": [5.251, 5.102, 5.121], "r²SCAN": [5.277, 5.125, 5.143], "PBEsol": [5.252, 5.116, 5.133], "LDA": [5.19, 5.06, 5.078]}, "share_of_Hf_and_Zr_with_eight_bonds_of_those_that_vacancies_allow": {"r²SCAN+rVV10": 0.11, "r²SCAN": 0.04, "PBEsol": 0.04, "LDA": 0.11}, "what_explains_them_in_r²SCAN+rVV10": {"angles_deg": [85.4, 86.0, 85.9], "volume_per_cation_site_A3": 34.03, "density_g_per_cm3": 9.974, "by_element": {"Y": {"coordination": 7.2, "bond_A": 2.303, "bader_charge_e": 2.26, "mean_born_charge_e": 3.96, "shift_against_O_pm_per_MV_per_cm": 0.95}, "Hf": {"coordination": 6.3, "bond_A": 2.117, "bader_charge_e": 2.72, "mean_born_charge_e": 5.04, "shift_against_O_pm_per_MV_per_cm": 0.93}, "O": {"coordination": 3.3, "bond_A": 2.128, "bader_charge_e": -1.37, "mean_born_charge_e": -2.53}}, "mean_stress_in_the_plane_GPa": 0.1, "anions'_mean_tetragonal_shift_along_a_b_c_A": [0.31, 0.0, 0.03], "vacancies'_and_guest_anions'_sites": [{"what": "anion vacancy", "bonded_sites": ["Hf", "Hf", "Hf", "Hf"], "nearest_dopant_A": 4.1}], "effective_polar_frequency_per_cm": 276, "ions'_part_of_the_permittivity_33": {"linear": 21.6, "between fields of ±1 MV/cm": 21.6}}}, "monoclinic (P2₁/c)": {"not_found": "It relaxed to a structure nearer to the tetragonal phase. It ended 0.36 Å rms from the pure tetragonal phase, with 2 atoms over 0.7 Å from its sites, and 42% of the way to the monoclinic phase."}}, "changes": {"from": "HfO2 with Y on 6.25% of the cation sites and compensating vacancies on 1.56% of the O sites, as a (111) film at 0% biaxial strain", "the polar phase's static permittivity normal to the film": {"r²SCAN+rVV10": 0.8, "r²SCAN": 0.9, "PBEsol": 0.9, "LDA": 0.7, "methods_agree_on_the_sign": "yes"}, "the polar phase's e33, in C/m²": {"r²SCAN+rVV10": -0.71, "r²SCAN": -0.55, "PBEsol": -0.69, "LDA": -0.87, "methods_agree_on_the_sign": "yes"}, "the polar phase's d33 with its plane clamped, in pm/V": {"r²SCAN+rVV10": -2.0, "r²SCAN": -2.24, "PBEsol": -2.13, "LDA": -1.95, "methods_agree_on_the_sign": "yes"}, "the tetragonal phase's static permittivity normal to the film, with its fourfold axis at about 55° to the film's normal": {"r²SCAN+rVV10": -14.3, "r²SCAN": -21.0, "PBEsol": -20.7, "LDA": -7.5, "methods_agree_on_the_sign": "yes", "note": "In at least one method the other case's tetragonal cell is far from its pure phase."}}, "r²SCAN+rVV10_structure_of_the_polar_phase": {"cell_A": [[10.339, 0.197, 0.232], [0.165, 9.964, 0.232], [0.165, 0.197, 10.073]], "fractional_positions": {"Y": "0.9908 0.0000 0.9948; 0.7616 0.4872 0.7432", "Hf": "0.9844 0.9923 0.5014; 0.0178 0.7559 0.7527; 0.0189 0.7584 0.2512; 0.9845 0.4920 0.9997; 0.9854 0.4926 0.4968; 0.0143 0.2570 0.7500; 0.0189 0.2601 0.2542; 0.7647 0.9834 0.7476; 0.7682 0.9925 0.2528; 0.7428 0.7685 0.0191; 0.7341 0.7613 0.4965; 0.7665 0.4889 0.2498; 0.7326 0.2591 0.0030; 0.7332 0.2565 0.4981; 0.4875 0.9942 0.9943; 0.4840 0.9958 0.4964; 0.5017 0.7636 0.7432; 0.5155 0.7588 0.2491; 0.4866 0.4917 0.0036; 0.4860 0.4886 0.5013; 0.5159 0.2549 0.7532; 0.5164 0.2578 0.2519; 0.2599 0.9898 0.7489; 0.2660 0.9892 0.2463; 0.2333 0.7575 0.9991; 0.2309 0.7583 0.4980; 0.2651 0.4842 0.7484; 0.2670 0.4891 0.2510; 0.2323 0.2625 0.0050; 0.2332 0.2582 0.4994", "O": "0.8651 0.8484 0.8758; 0.8805 0.8459 0.6254; 0.8730 0.8542 0.3781; 0.8780 0.8486 0.1331; 0.9259 0.5928 0.8217; 0.8198 0.5904 0.5540; 0.9365 0.5844 0.3092; 0.8117 0.5852 0.0634; 0.8740 0.3427 0.8791; 0.8820 0.3492 0.6212; 0.8695 0.3544 0.3766; 0.8825 0.3542 0.1272; 0.9286 0.0831 0.7932; 0.8096 0.0808 0.5633; 0.9334 0.0888 0.3187; 0.8112 0.0915 0.0764; 0.6212 0.8585 0.8712; 0.6282 0.8922 0.6243; 0.6167 0.8932 0.3729; 0.6314 0.9027 0.1255; 0.5762 0.6491 0.5854; 0.6865 0.6639 0.3159; 0.5710 0.6589 0.0648; 0.6140 0.3869 0.8777; 0.6267 0.3834 0.6216; 0.6194 0.3956 0.3730; 0.6324 0.3947 0.1272; 0.6755 0.1440 0.8317; 0.5629 0.1562 0.5692; 0.6823 0.1606 0.3226; 0.5600 0.1612 0.0704; 0.3662 0.8545 0.8729; 0.3778 0.8519 0.6194; 0.3687 0.8522 0.3725; 0.3872 0.8529 0.1196; 0.4487 0.5862 0.8192; 0.3221 0.5908 0.5721; 0.4356 0.5874 0.3181; 0.3188 0.5890 0.0711; 0.3691 0.3532 0.8752; 0.3808 0.3489 0.6248; 0.3719 0.3544 0.3777; 0.3805 0.3511 0.1265; 0.4323 0.0804 0.8102; 0.3134 0.0867 0.5681; 0.4330 0.0864 0.3154; 0.3187 0.0865 0.0640; 0.1217 0.8844 0.8669; 0.1312 0.8945 0.6220; 0.1179 0.8954 0.3730; 0.1401 0.8885 0.1274; 0.1886 0.6538 0.8198; 0.0672 0.6566 0.5709; 0.1850 0.6582 0.3234; 0.0626 0.6622 0.0654; 0.1181 0.3934 0.8738; 0.1332 0.3941 0.6257; 0.1205 0.3942 0.3741; 0.1335 0.4036 0.1265; 0.1775 0.1540 0.8292; 0.0642 0.1614 0.5643; 0.1887 0.1609 0.3202; 0.0714 0.1704 0.0804"}}, "notes_on_the_results": {"doubts": ["In every method the tetragonal cell has distorted with the cell's own period, and only 4 to 11% of the Hf and Zr that could have eight bonds keep them. That can halve its permittivity."]}, "run_times": ["one phase's search with PET-MAD, and its r²SCAN+rVV10 relaxations in our DFT code, 3 runs (95 atoms): 756 to 1,658 s each on 4 vCPUs (AMD EPYC).", "one phase's search with PET-MAD, and its r²SCAN+rVV10 relaxations in our DFT code, 3 runs (95 atoms): 1,033 to 1,772 s each on 8 vCPUs (AMD EPYC).", "one phase's r²SCAN+rVV10 relaxations in our DFT code as a clamped film, with starts and steps from PET-MAD, 3 runs (95 atoms): 160 to 268 s each on 8 vCPUs (AMD EPYC, Intel Xeon).", "r²SCAN+rVV10 relaxations and responses to fields and strains, for 2 phases, in our DFT code (95 atoms): 6,638 s on 16 vCPUs (Intel Xeon).", "the phases relaxed again in r²SCAN, in our DFT code, with steps from PET-MAD (95 atoms): 227 s on 8 vCPUs (Intel Xeon).", "r²SCAN relaxations and responses to fields and strains, for 2 phases, in our DFT code (95 atoms): 1,185 s on 16 vCPUs (AMD EPYC).", "the phases relaxed again in PBEsol, in our DFT code, with steps from PET-MAD (95 atoms): 119 s on 8 vCPUs (AMD EPYC).", "PBEsol relaxations and responses to fields and strains, for 2 phases, in our DFT code (95 atoms): 2,183 s on 16 vCPUs (Intel Xeon).", "the phases relaxed again in LDA, in our DFT code, with steps from PET-MAD (95 atoms): 137 s on 8 vCPUs (Intel Xeon).", "LDA relaxations and responses to fields and strains, for 2 phases, in our DFT code (95 atoms): 834 s on 16 vCPUs (AMD EPYC).", "HSE06 single points in our DFT code, with a search for lower electronic states (95 atoms): 972 s on 16 vCPUs (AMD EPYC)."]}